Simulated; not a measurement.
{"formula": "SnSb6Te10", "space_group": "R-3m", "property": "effective masses", "method": {"name": "r²SCAN+rVV10 without spin–orbit coupling or phonons, as the bare bands' conductivity masses, averaged over each edge's carriers at 300 K", "program": "The DFT code and BoltzTraP2 26.3.1", "known_error": "In our tests on two lead chalcogenides, of whose gaps spin–orbit coupling takes much, masses without it were about four times the measured ones or more."}, "notes": ["A carrier's mass is the harmonic mean over directions.", "The distance to the next band is the least at one k-point, among the states within 0.1 eV of the edge.", "Coordinates of k are in the reciprocal axes of the conventional cell.", "The remaining notes are on the crystal's structure and ground state.", "The ground state's band edges weren't searched for again with spin–orbit coupling, so its gap with that may be too wide. The ground state's two gaps alone don't show whether spin–orbit coupling has inverted the bands.", "Without spin–orbit coupling, a narrow gap in r²SCAN+rVV10 of a compound of Sb, Te, Hg or Tl can be too wide as well as too narrow.", "With spin–orbit coupling a gap in r²SCAN+rVV10 is usually too narrow, unless the bands are inverted, so it needn't be nearer the real one than the gap without."], "caution": "Some of these results are doubtful; see the notes after them.", "structure": {"cell": {"a": 4.307, "c": 103.674}, "sites": [["Sn", "3a", 0, 0, 0], ["Sb", "6c", 0, 0, 0.2351], ["Sb", "6c", 0, 0, 0.2959], ["Sb", "6c", 0, 0, 0.4696], ["Te", "6c", 0, 0, 0.0536], ["Te", "6c", 0, 0, 0.1172], ["Te", "6c", 0, 0, 0.1808], ["Te", "6c", 0, 0, 0.3516], ["Te", "6c", 0, 0, 0.4153]], "relaxed_in": "r²SCAN+rVV10", "starting_structure": "a guess, made by putting other elements into another crystal's structure, and relaxing or resizing it with learned potentials"}, "values": {"electron_mass_mₑ": 0.35, "electron_masses_by_direction_mₑ": {"in the ab plane": 0.27, "along c": 0.99}, "electron_density_of_states_mass_mₑ": 0.66, "effective_density_of_conduction_states_at_300_K_per_cm3": 1.3e+19, "conduction_bottom_at": "zone-boundary point k = (0, 0, 1.5)", "distance_to_the_next_conduction_band_eV": 0.02, "hole_mass_mₑ": 0.12, "hole_masses_by_direction_mₑ": {"in the ab plane": 0.09, "along c": 0.27}, "hole_density_of_states_mass_mₑ": 0.11, "effective_density_of_valence_states_at_300_K_per_cm3": 8.6e+17, "valence_top_at": "zone-boundary point k = (0, 0, 1.5)", "distance_to_the_next_valence_band_eV": 0.09}, "ground_state": {"method": "r²SCAN+rVV10", "program": "dft", "energy_above_hull_meV_per_atom": 0, "magnetic_order": "none"}, "notes_on_the_results": {"notes": ["Spin–orbit coupling, which is left out, takes much of HSE06's gap, so the real masses may be far from these, and even several times lighter.", "With spin–orbit coupling the conduction bottom is at Γ, so the electrons' masses may differ from these.", "With spin–orbit coupling HSE06 leaves little or no gap, so the real crystal may be a semimetal without these band edges."]}, "run_times": {"this_property": ["r²SCAN+rVV10 single point with band energies, 6 runs (17 atoms, 49 k-points): from 9 s (bands at 14 k-points) to 69 s (bands at 251 k-points) on 16 vCPUs (AMD EPYC), summing to 4.1 min.", "BoltzTraP2, band interpolation and Boltzmann transport (17 atoms, 12 bands, 579 irreducible k-points): 10 s on 4 vCPUs (AMD EPYC).", "Together these used 67 vCPU-minutes."]}}